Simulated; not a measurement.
{"formula": "Sm3MnGaS7", "space_group": "P6_3", "property": "orbital make-up of the electronic states", "method": {"name": "r²SCAN, with Löwdin's projections of the states", "program": "our DFT code", "known_error": "In our tests on 61 crystals, our DFT code and VASP agreed within 0.05 eV on a centre and 1 point on a share nine times in ten, but another choice of orbitals often changes a share by 10 to 60% of itself, and typically moves a centre by 0.1 eV, or by 0.3 for an early metal's d and 0.7 for a metal's p."}, "notes": ["Our DFT code projects the states on free atoms' orbitals, made orthogonal by Löwdin's method, and our own script averages over energy, so counts and shares are approximate.", "A shell's centre is the mean energy of the middle 80% of its filled states, over all its element's atoms, and its marks are the means around their 10% and 90% points. Its count includes its share of the bonds, so a formally empty shell has one too.", "Energies are from the valence-band top, and states are counted down to −12 eV, or −17 for Sm 5d, Ga 4s, Ga 4p and S 3p. A shell may have gaps between its marks, so its centre is a mean and needn't be a level. Weight in a distant band can pull a mark far out, and the centre too.", "The shares of the highest filled and the lowest empty state are means over any states that are degenerate with them. Those within 0.3 eV can differ, since a flatter band nearby can outweigh that state.", "The rest of the states lies in shells that aren't named, such as most elements' outer s, or in no orbital, as between the atoms. Most metals' empty p shells aren't projected on, so their neighbours' counts and shares take in part of that weight.", "The d shell of Sm is wide enough to take in part of the neighbours' states, so its weight in the filled states can be too high.", "The remaining notes are on the crystal's structure and ground state.", "Sm is calculated as trivalent, with its 4f electrons held in the core, so their moment and levels are left out. Its PAW file is pslibrary's, regenerated with an added f projector that was set by agreement with VASP.", "Sm's empty 4f level may really lie below the conduction band, and narrow the gap.", "r²SCAN can choose the wrong magnetic order, or give one to a crystal that really has none."], "caution": "The crystal's structure or ground state is in some doubt; see the notes after the results.", "structure": {"cell": {"a": 9.863, "c": 6.159}, "sites": [["Sm", "6c", 0.1511, 0.3781, 0], ["Mn", "2a", 0, 0, 0.31], ["Ga", "2b", "1/3", "2/3", 0.4223], ["S", "2b", "1/3", "2/3", 0.7868], ["S", "6c", 0.1, 0.2398, 0.5751], ["S", "6c", 0.0928, 0.5728, 0.2692]], "relaxed_in": "r²SCAN", "starting_structure": "a calculated one from the Materials Project"}, "values": {"filled_shells": {"Sm 5d": {"electrons_per_atom": 1.8, "centre_eV": null, "lower_mark_eV": null, "upper_mark_eV": -1.6}, "Mn 3d": {"electrons_per_atom": 5.3, "centre_eV": -2.71, "lower_mark_eV": -4.3, "upper_mark_eV": -0.6}, "Ga 4s": {"electrons_per_atom": 0.9, "centre_eV": -8.18, "lower_mark_eV": -13.4, "upper_mark_eV": -4.8}, "Ga 4p": {"electrons_per_atom": 1.7, "centre_eV": null, "lower_mark_eV": null, "upper_mark_eV": -2.2}, "S 3p": {"electrons_per_atom": 4.7, "centre_eV": -2.73, "lower_mark_eV": -4.7, "upper_mark_eV": -1.2}}, "shares_within_0.3_eV_of_the_valence_band_top_percent": {"S 3p": 58, "Mn 3d": 33, "Sm 5d": 6, "the rest": 3}, "shares_within_0.3_eV_of_the_conduction_band_bottom_percent": {"Sm 5d": 44, "Mn 3d": 39, "S 3p": 7, "Ga 4s": 1, "the rest": 8}, "shares_of_the_highest_filled_state_percent": {"S 3p": 64, "Mn 3d": 29, "Sm 5d": 4, "the rest": 3}, "shares_of_the_lowest_empty_state_percent": {"Sm 5d": 46, "Mn 3d": 34, "S 3p": 8, "Ga 4s": 2, "the rest": 8}}, "ground_state": {"method": "r²SCAN", "program": "our DFT code", "energy_above_hull_meV_per_atom": 0, "magnetic_order_without_4f_moments": "antiferromagnetic"}, "notes_on_the_results": {"notes": ["Part of Sm 5d lies far down, among the s bands, which pull its lower mark down to −12.0 eV, and can pull its centre too, which comes out at −3.94 eV, so neither is given as a value.", "Part of Ga 4p lies far down, among the s bands, which pull its lower mark down to −12.5 eV, and can pull its centre too, which comes out at −6.68 eV, so neither is given as a value.", "The remaining notes are on the crystal's structure and ground state.", "Without a U, the gap in r²SCAN of a compound with moments on an open d shell can be several times too narrow."]}, "run_times": {"this_property": ["Our DFT code, r²SCAN single point with density of states (24 atoms, 36 k-points, 441-point k-mesh for the density of states, spin-polarised): 2.8 min on 16 vCPUs (AMD EPYC)."]}}